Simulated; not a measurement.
{"material": "amorphous Ga₀.₉Be₀.₁O₁.₀₅N₀.₂₆ on GaN", "family": "amorphous insulators on GaN and silicon carbide", "design": {"channel": "GaN", "host": "Ga", "guest": "Be", "share": 0.1, "nitrogen": 0.2}, "what": "one periodic stack of amorphous Ga₀.₉Be₀.₁O₁.₀₅N₀.₂₆ and GaN(0001), with two interfaces", "formula": "Be6Ga173H18N137O69", "method": "Quenched from the melt with the learned potential PET-MAD, and partly relaxed in r²SCAN with the channel's inner planes held. The barriers use this stack's line-up, HSE06 edges for the channel, and dielectric-dependent PBE0 edges for the vibrating glass. The channel is two mirrored halves, whose backs are capped with hydrogen and face each other across a gap.", "check_against_measurements": {"summary": "Barriers for holes were compared with 18 photoemission values from three groups, mostly of simple oxides on GaN. A change of insulator within one group's values was 0.63 eV off, against 1.03 eV for predicting no change, but among the metal oxides alone it was hardly better than predicting no change. Barriers for electrons failed the same check (1.6 eV off, no better than no change), and oxynitrides, the interface's own dipole and the other properties are unchecked.", "properties": {"barrier for holes": {"bar": "missed, with an error in a change of 0.63 eV, where 0.5 was allowed and predicting no change gives 1.03", "least_change_taken_as_resolved": "0.65 eV"}}, "failed": {"barrier for electrons": "an error in a change of 1.63 eV, against a bar of 0.50 and 1.60 for predicting no change"}}, "known_limit": "Against 12 measured cases on GaN and SiC, ten of this method's conduction edges were within about 0.8 eV, as often high as low. MgO's was about 3 eV too low, and that of an oxide of Al and Ti 1.5 eV too high. So a change in the barrier for electrons between insulators was no better than predicting none.", "caveats": ["By our own rule, a cell is partly crystallised if its cations' strongest Bragg peak is over half a perfect crystal's. Glassy ones have 0.15 to 0.4 of it, and some lie between.", "The hybrid's gaps of these glasses can miss those of real films by about 2 eV either way. Silica's is 9.9 eV against a measured 8.9 (Afanas'ev and Stesmans, 2000), and MgO's barriers on GaN are 2.3 eV for holes and 0.1 for electrons, against a measured 1.2 and 2.8 (Supardan and colleagues, 2019)."], "against_photoemission": "This very pair wasn't compared. In the check's Ga₂O₃ on GaN, the insulator's conduction edge over the channel's valence edge is 0.38 eV below one group's measured value, and the barrier for holes is within 0.1 eV of one group's measured value. Nitrogen moves the valence edge, and this design may miss by another amount.", "quench_ps": 14.1, "partly_crystallised": false, "strongest_bragg_peak_of_the_cations": 0.221, "barriers_ev": {"electrons": 0.517, "holes": 0.37}, "r2scan_gap_at_one_k_point_ev": 1.623, "largest_force_left_ev_angstrom": 0.053, "structure_from_learned_potential": {"lattice_angstrom": [[9.567, 5.524, 0.0], [-9.567, 5.524, 0.0], [0.0, 0.0, 47.808]], "sites_fractional": [["Ga", 0.0037, 0.5049, 0.5868], ["Ga", 0.176, 0.8304, 0.5881], ["Ga", 0.0065, 0.0038, 0.5879], ["Ga", 0.1674, 0.3325, 0.586], ["Ga", 0.3385, 0.6627, 0.5894], ["Ga", 0.3401, 0.1682, 0.587], ["Ga", 0.4999, 0.4959, 0.5856], ["Ga", 0.6749, 0.8353, 0.5874], ["Ga", 0.5048, 0.9994, 0.5841], ["Ga", 0.6713, 0.339, 0.5868], ["Ga", 0.8428, 0.6719, 0.5877], ["Ga", 0.8386, 0.1702, 0.5855], ["N", 0.1744, 0.6641, 0.5736], ["N", 0.3376, 0.0004, 0.573], ["N", 0.1718, 0.1679, 0.5741], ["N", 0.3344, 0.4975, 0.5733], ["N", 0.5043, 0.8298, 0.5738], ["N", 0.5043, 0.3336, 0.5728], ["N", 0.6705, 0.6656, 0.5745], ["N", 0.8393, 0.0025, 0.5732], ["N", 0.672, 0.1717, 0.5735], ["N", 0.837, 0.5044, 0.5729], ["N", 0.0101, 0.8389, 0.5742], ["N", 0.0032, 0.3369, 0.5735], ["Ga", 0.1681, 0.6666, 0.533], ["Ga", 0.3329, 0.9996, 0.5325], ["Ga", 0.1672, 0.1663, 0.5328], ["Ga", 0.3333, 0.5003, 0.5326], ["Ga", 0.5, 0.8316, 0.5328], ["Ga", 0.5005, 0.3331, 0.5323], ["Ga", 0.6677, 0.6667, 0.533], ["Ga", 0.8341, 0.9999, 0.5326], ["Ga", 0.6675, 0.1679, 0.5323], ["Ga", 0.8338, 0.5009, 0.5326], ["Ga", 0.0018, 0.8343, 0.5332], ["Ga", 0.0005, 0.3344, 0.5325], ["N", 0.0, 0.5, 0.5192], ["N", 0.1667, 0.8333, 0.5192], ["N", 0.0, 0.0, 0.5192], ["N", 0.1667, 0.3333, 0.5192], ["N", 0.3333, 0.6667, 0.5192], ["N", 0.3333, 0.1667, 0.5192], ["N", 0.5, 0.5, 0.5192], ["N", 0.6667, 0.8333, 0.5192], ["N", 0.5, 0.0, 0.5192], ["N", 0.6667, 0.3333, 0.5192], ["N", 0.8333, 0.6667, 0.5192], ["N", 0.8333, 0.1667, 0.5192], ["Ga", 0.0, 0.5, 0.4782], ["Ga", 0.1667, 0.8333, 0.4782], ["Ga", 0.0, 0.0, 0.4782], ["Ga", 0.1667, 0.3333, 0.4782], ["Ga", 0.3333, 0.6667, 0.4782], ["Ga", 0.3333, 0.1667, 0.4782], ["Ga", 0.5, 0.5, 0.4782], ["Ga", 0.6667, 0.8333, 0.4782], ["Ga", 0.5, 0.0, 0.4782], ["Ga", 0.6667, 0.3333, 0.4782], ["Ga", 0.8333, 0.6667, 0.4782], ["Ga", 0.8333, 0.1667, 0.4782], ["N", 0.1667, 0.6667, 0.4648], ["N", 0.3333, 1.0, 0.4648], ["N", 0.1667, 0.1667, 0.4648], ["N", 0.3333, 0.5, 0.4648], ["N", 0.5, 0.8333, 0.4648], ["N", 0.5, 0.3333, 0.4648], ["N", 0.6667, 0.6667, 0.4648], ["N", 0.8333, 1.0, 0.4648], ["N", 0.6667, 0.1667, 0.4648], ["N", 0.8333, 0.5, 0.4648], ["N", 0.0, 0.8333, 0.4648], ["N", 1.0, 0.3333, 0.4648], ["Ga", 0.1667, 0.6667, 0.4239], ["Ga", 0.3333, 1.0, 0.4239], ["Ga", 0.1667, 0.1667, 0.4239], ["Ga", 0.3333, 0.5, 0.4239], ["Ga", 0.5, 0.8333, 0.4239], ["Ga", 0.5, 0.3333, 0.4239], ["Ga", 0.6667, 0.6667, 0.4239], ["Ga", 0.8333, 1.0, 0.4239], ["Ga", 0.6667, 0.1667, 0.4239], ["Ga", 0.8333, 0.5, 0.4239], ["Ga", 0.0, 0.8333, 0.4239], ["Ga", 1.0, 0.3333, 0.4239], ["N", 0.0, 0.5, 0.4105], ["N", 0.1667, 0.8333, 0.4105], ["N", 0.0, 0.0, 0.4105], ["N", 0.1667, 0.3333, 0.4105], ["N", 0.3333, 0.6667, 0.4105], ["N", 0.3333, 0.1667, 0.4105], ["N", 0.5, 0.5, 0.4105], ["N", 0.6667, 0.8333, 0.4105], ["N", 0.5, 0.0, 0.4105], ["N", 0.6667, 0.3333, 0.4105], ["N", 0.8333, 0.6667, 0.4105], ["N", 0.8333, 0.1667, 0.4105], ["Ga", 0.0, 0.5, 0.3696], ["Ga", 0.1667, 0.8333, 0.3696], ["Ga", 0.0, 0.0, 0.3696], ["Ga", 0.1667, 0.3333, 0.3696], ["Ga", 0.3333, 0.6667, 0.3696], ["Ga", 0.3333, 0.1667, 0.3696], ["Ga", 0.5, 0.5, 0.3696], ["Ga", 0.6667, 0.8333, 0.3696], ["Ga", 0.5, 0.0, 0.3696], ["Ga", 0.6667, 0.3333, 0.3696], ["Ga", 0.8333, 0.6667, 0.3696], ["Ga", 0.8333, 0.1667, 0.3696], ["N", 0.1667, 0.6667, 0.3562], ["N", 0.3333, 1.0, 0.3562], ["N", 0.1667, 0.1667, 0.3562], ["N", 0.3333, 0.5, 0.3562], ["N", 0.5, 0.8333, 0.3562], ["N", 0.5, 0.3333, 0.3562], ["N", 0.6667, 0.6667, 0.3562], ["N", 0.8333, 1.0, 0.3562], ["N", 0.6667, 0.1667, 0.3562], ["N", 0.8333, 0.5, 0.3562], ["N", 0.0, 0.8333, 0.3562], ["N", 1.0, 0.3333, 0.3562], ["H", 0.3333, 1.0, 0.3349], ["H", 0.1667, 0.1667, 0.3349], ["H", 0.3333, 0.5, 0.3349], ["H", 0.5, 0.8333, 0.3349], ["H", 0.6667, 0.6667, 0.3349], ["H", 0.6667, 0.1667, 0.3349], ["H", 0.8333, 0.5, 0.3349], ["H", 0.0, 0.8333, 0.3349], ["H", 1.0, 0.3333, 0.3349], ["Ga", 0.9977, 0.4904, 0.9987], ["Ga", 0.1696, 0.8303, 0.9995], ["Ga", 0.0017, 0.9963, 0.0014], ["Ga", 0.1675, 0.3248, 0.0006], ["Ga", 0.3297, 0.6589, 0.999], ["Ga", 0.3348, 0.1594, 0.001], ["Ga", 0.4987, 0.4983, 0.0018], ["Ga", 0.6698, 0.8304, 0.9997], ["Ga", 0.5025, 0.9949, 0.0005], ["Ga", 0.6651, 0.3308, 0.0034], ["Ga", 0.8352, 0.6624, 0.9996], ["Ga", 0.8305, 0.1639, 0.9996], ["N", 0.1638, 0.66, 0.0123], ["N", 0.336, 0.9942, 0.0138], ["N", 0.1688, 0.1607, 0.0142], ["N", 0.3308, 0.4957, 0.0138], ["N", 0.4992, 0.8254, 0.0122], ["N", 0.4974, 0.3304, 0.0143], ["N", 0.6676, 0.6642, 0.0133], ["N", 0.8342, 0.9986, 0.0133], ["N", 0.6649, 0.1623, 0.0143], ["N", 0.8357, 0.497, 0.0136], ["N", 0.0032, 0.83, 0.0134], ["N", 0.0003, 0.327, 0.0134], ["Ga", 0.1661, 0.6655, 0.0537], ["Ga", 0.3336, 0.999, 0.0545], ["Ga", 0.167, 0.1661, 0.0547], ["Ga", 0.3326, 0.4997, 0.0545], ["Ga", 0.4998, 0.8318, 0.0539], ["Ga", 0.4992, 0.3329, 0.055], ["Ga", 0.6673, 0.6668, 0.0543], ["Ga", 0.8336, 0.0003, 0.0542], ["Ga", 0.6667, 0.1656, 0.0548], ["Ga", 0.8349, 0.5006, 0.0544], ["Ga", 0.0008, 0.8328, 0.0542], ["Ga", 1.0, 0.3328, 0.0541], ["N", 0.0, 0.5, 0.0677], ["N", 0.1667, 0.8333, 0.0677], ["N", 0.0, 0.0, 0.0677], ["N", 0.1667, 0.3333, 0.0677], ["N", 0.3333, 0.6667, 0.0677], ["N", 0.3333, 0.1667, 0.0677], ["N", 0.5, 0.5, 0.0677], ["N", 0.6667, 0.8333, 0.0677], ["N", 0.5, 0.0, 0.0677], ["N", 0.6667, 0.3333, 0.0677], ["N", 0.8333, 0.6667, 0.0677], ["N", 0.8333, 0.1667, 0.0677], ["Ga", 0.0, 0.5, 0.1086], ["Ga", 0.1667, 0.8333, 0.1086], ["Ga", 0.0, 0.0, 0.1086], ["Ga", 0.1667, 0.3333, 0.1086], ["Ga", 0.3333, 0.6667, 0.1086], ["Ga", 0.3333, 0.1667, 0.1086], ["Ga", 0.5, 0.5, 0.1086], ["Ga", 0.6667, 0.8333, 0.1086], ["Ga", 0.5, 0.0, 0.1086], ["Ga", 0.6667, 0.3333, 0.1086], ["Ga", 0.8333, 0.6667, 0.1086], ["Ga", 0.8333, 0.1667, 0.1086], ["N", 0.1667, 0.6667, 0.122], ["N", 0.3333, 1.0, 0.122], ["N", 0.1667, 0.1667, 0.122], ["N", 0.3333, 0.5, 0.122], ["N", 0.5, 0.8333, 0.122], ["N", 0.5, 0.3333, 0.122], ["N", 0.6667, 0.6667, 0.122], ["N", 0.8333, 1.0, 0.122], ["N", 0.6667, 0.1667, 0.122], ["N", 0.8333, 0.5, 0.122], ["N", 0.0, 0.8333, 0.122], ["N", 1.0, 0.3333, 0.122], ["Ga", 0.1667, 0.6667, 0.163], ["Ga", 0.3333, 1.0, 0.163], ["Ga", 0.1667, 0.1667, 0.163], ["Ga", 0.3333, 0.5, 0.163], ["Ga", 0.5, 0.8333, 0.163], ["Ga", 0.5, 0.3333, 0.163], ["Ga", 0.6667, 0.6667, 0.163], ["Ga", 0.8333, 1.0, 0.163], ["Ga", 0.6667, 0.1667, 0.163], ["Ga", 0.8333, 0.5, 0.163], ["Ga", 0.0, 0.8333, 0.163], ["Ga", 1.0, 0.3333, 0.163], ["N", 0.0, 0.5, 0.1764], ["N", 0.1667, 0.8333, 0.1764], ["N", 0.0, 0.0, 0.1764], ["N", 0.1667, 0.3333, 0.1764], ["N", 0.3333, 0.6667, 0.1764], ["N", 0.3333, 0.1667, 0.1764], ["N", 0.5, 0.5, 0.1764], ["N", 0.6667, 0.8333, 0.1764], ["N", 0.5, 0.0, 0.1764], ["N", 0.6667, 0.3333, 0.1764], ["N", 0.8333, 0.6667, 0.1764], ["N", 0.8333, 0.1667, 0.1764], ["Ga", 0.0, 0.5, 0.2173], ["Ga", 0.1667, 0.8333, 0.2173], ["Ga", 0.0, 0.0, 0.2173], ["Ga", 0.1667, 0.3333, 0.2173], ["Ga", 0.3333, 0.6667, 0.2173], ["Ga", 0.3333, 0.1667, 0.2173], ["Ga", 0.5, 0.5, 0.2173], ["Ga", 0.6667, 0.8333, 0.2173], ["Ga", 0.5, 0.0, 0.2173], ["Ga", 0.6667, 0.3333, 0.2173], ["Ga", 0.8333, 0.6667, 0.2173], ["Ga", 0.8333, 0.1667, 0.2173], ["N", 0.1667, 0.6667, 0.2307], ["N", 0.3333, 1.0, 0.2307], ["N", 0.1667, 0.1667, 0.2307], ["N", 0.3333, 0.5, 0.2307], ["N", 0.5, 0.8333, 0.2307], ["N", 0.5, 0.3333, 0.2307], ["N", 0.6667, 0.6667, 0.2307], ["N", 0.8333, 1.0, 0.2307], ["N", 0.6667, 0.1667, 0.2307], ["N", 0.8333, 0.5, 0.2307], ["N", 0.0, 0.8333, 0.2307], ["N", 1.0, 0.3333, 0.2307], ["H", 0.3333, 1.0, 0.252], ["H", 0.1667, 0.1667, 0.252], ["H", 0.3333, 0.5, 0.252], ["H", 0.5, 0.8333, 0.252], ["H", 0.6667, 0.6667, 0.252], ["H", 0.6667, 0.1667, 0.252], ["H", 0.8333, 0.5, 0.252], ["H", 0.0, 0.8333, 0.252], ["H", 1.0, 0.3333, 0.252], ["O", 0.1267, 0.8772, 0.8769], ["Ga", 0.9459, 0.8342, 0.877], ["Ga", 0.4804, 0.4772, 0.8826], ["Ga", 0.6736, 0.0085, 0.6379], ["Ga", 0.4947, 0.3316, 0.9492], ["O", 0.458, 0.9294, 0.8084], ["O", 0.1719, 0.6903, 0.9095], ["Ga", 0.9286, 0.3646, 0.7509], ["Ga", 0.5622, 0.4023, 0.648], ["O", 0.8768, 0.7066, 0.6259], ["Ga", 0.297, 0.4518, 0.6456], ["O", 0.7496, 0.2955, 0.9086], ["O", 0.2028, 0.1051, 0.6932], ["N", 0.6015, 0.8855, 0.7693], ["Ga", 0.2991, 0.6051, 0.8472], ["Ga", 0.4053, 0.591, 0.702], ["Be", 0.0063, 0.2351, 0.7797], ["O", 0.0103, 0.9935, 0.9619], ["O", 0.5129, 0.9878, 0.9609], ["Be", 0.6679, 0.1419, 0.8342], ["Ga", 0.0047, 0.2944, 0.9468], ["N", 0.3577, 0.6392, 0.6297], ["Ga", 0.7558, 0.4029, 0.8028], ["O", 0.0234, 0.8335, 0.6705], ["O", 0.6318, 0.5937, 0.664], ["O", 0.1368, 0.2086, 0.8554], ["O", 0.2105, 0.8312, 0.961], ["O", 0.8658, 0.858, 0.9098], ["Ga", 0.7999, 0.3444, 0.9457], ["Ga", 0.8724, 0.8519, 0.6452], ["O", 0.8452, 0.4224, 0.8388], ["Ga", 0.4353, 0.9047, 0.7692], ["Ga", 0.0297, 0.6917, 0.6479], ["Ga", 0.4645, 0.384, 0.77], ["O", 0.1876, 0.1322, 0.9068], ["Ga", 0.4739, 0.249, 0.8309], ["Ga", 0.8036, 0.1698, 0.6993], ["O", 0.8628, 0.5201, 0.6678], ["N", 0.6487, 0.3967, 0.7689], ["O", 0.101, 0.3725, 0.762], ["N", 0.1689, 0.3041, 0.9601], ["N", 0.5639, 0.3729, 0.8622], ["O", 0.9832, 0.957, 0.7324], ["O", 0.931, 0.4716, 0.7836], ["Ga", 0.1777, 0.6649, 0.7132], ["O", 0.7424, 0.0545, 0.8259], ["O", 0.7413, 0.0121, 0.7232], ["Ga", 0.3634, 0.998, 0.9438], ["O", 0.981, 0.5193, 0.6245], ["O", 0.5142, 0.0004, 0.6232], ["O", 0.6124, 0.7356, 0.8229], ["Ga", 0.5798, 0.7147, 0.7574], ["Ga", 0.271, 0.0504, 0.8841], ["Ga", 0.2358, 0.3368, 0.8245], ["O", 0.3107, 0.4312, 0.9076], ["Be", 0.6842, 0.6666, 0.8084], ["O", 0.4724, 0.0571, 0.7493], ["O", 0.655, 0.3427, 0.9645], ["Ga", 0.8512, 0.8292, 0.947], ["O", 0.6194, 0.1265, 0.8659], ["Ga", 0.5732, 0.2516, 0.8915], ["Be", 0.7388, 0.0293, 0.7548], ["N", 0.9925, 0.4685, 0.9576], ["Ga", 0.5829, 0.241, 0.7407], ["O", 0.3772, 0.3062, 0.8056], ["Ga", 0.9988, 0.8028, 0.734], ["O", 0.0136, 0.5171, 0.725], ["O", 0.3516, 0.4711, 0.8546], ["O", 0.3554, 0.9446, 0.6727], ["O", 0.6145, 0.223, 0.815], ["O", 0.1074, 0.5302, 0.8593], ["O", 0.3154, 0.6379, 0.7281], ["Ga", 0.5462, 0.6839, 0.6435], ["O", 0.9141, 0.2485, 0.8589], ["Ga", 0.6144, 0.8878, 0.8095], ["O", 0.8368, 0.1672, 0.6251], ["N", 0.8152, 0.1777, 0.9594], ["O", 0.7333, 0.5628, 0.8179], ["O", 0.6645, 0.0383, 0.6749], ["Ga", 0.198, 0.9352, 0.6881], ["O", 0.9717, 0.7223, 0.7693], ["N", 0.3415, 0.1499, 0.9605], ["N", 0.829, 0.6294, 0.7208], ["O", 0.1606, 0.6559, 0.6746], ["Ga", 0.3661, 0.2852, 0.6972], ["O", 0.9892, 0.2413, 0.9095], ["O", 0.5228, 0.3657, 0.9129], ["O", 0.475, 0.48, 0.9628], ["Ga", 0.714, 0.8454, 0.8879], ["O", 0.7102, 0.6898, 0.7756], ["Ga", 0.7312, 0.6749, 0.6959], ["N", 0.4191, 0.0519, 0.9054], ["Ga", 0.3216, 0.4772, 0.9448], ["O", 0.469, 0.4714, 0.6248], ["Ga", 0.1196, 0.6954, 0.874], ["Ga", 0.1464, 0.6468, 0.9447], ["Ga", 0.6765, 0.9995, 0.9439], ["Be", 0.8366, 0.4523, 0.6388], ["O", 0.7015, 0.8571, 0.9605], ["Ga", 0.7564, 0.5141, 0.8539], ["Ga", 0.7811, 0.5863, 0.7596], ["O", 0.2478, 0.5088, 0.811], ["Ga", 0.1738, 0.1394, 0.946], ["Ga", 0.2592, 0.542, 0.771], ["N", 0.2081, 0.8267, 0.6268], ["O", 0.301, 0.6227, 0.9597], ["Ga", 0.852, 0.4805, 0.7046], ["O", 0.9982, 0.023, 0.6278], ["N", 0.6943, 0.8486, 0.6278], ["O", 0.8684, 0.9337, 0.8595], ["N", 0.7656, 0.2957, 0.7213], ["Ga", 0.3574, 0.0151, 0.6374], ["O", 0.6883, 0.3773, 0.6256], ["O", 0.3713, 0.1747, 0.625], ["Ga", 0.6488, 0.8834, 0.6954], ["O", 0.5138, 0.2938, 0.6784], ["Ga", 0.3108, 0.7591, 0.6512], ["O", 0.8416, 0.6771, 0.962], ["O", 0.8023, 0.8594, 0.682], ["N", 0.3286, 0.4254, 0.683], ["O", 0.8571, 0.1739, 0.7665], ["O", 0.5935, 0.6964, 0.7183], ["O", 0.5969, 0.6624, 0.8889], ["Ga", 0.3137, 0.8919, 0.8325], ["Ga", 0.8, 0.1743, 0.8899], ["N", 0.3502, 0.7941, 0.8618], ["O", 0.1681, 0.8283, 0.7206], ["Ga", 0.0777, 0.6677, 0.7901], ["Ga", 0.1542, 0.275, 0.891], ["O", 0.4341, 0.2933, 0.7345], ["O", 0.3415, 0.0727, 0.8462], ["O", 0.9028, 0.6503, 0.8735], ["O", 0.253, 0.7144, 0.7732], ["Ga", 0.9931, 0.1782, 0.6446], ["Be", 0.9637, 0.4055, 0.8508], ["Ga", 0.0152, 0.0623, 0.7021], ["N", 0.9689, 0.1797, 0.6834], ["Ga", 0.4906, 0.9464, 0.8842], ["O", 0.147, 0.3203, 0.6257], ["O", 0.051, 0.2011, 0.8074], ["N", 0.6678, 0.9786, 0.9034], ["Ga", 0.9361, 0.1121, 0.839], ["O", 0.4836, 0.7517, 0.6767], ["O", 0.1333, 0.7586, 0.8236], ["O", 0.4255, 0.5323, 0.7645]]}, "structure_after_r2scan": {"lattice_angstrom": [[9.567, 5.524, 0.0], [-9.567, 5.524, 0.0], [0.0, 0.0, 47.808]], "sites_fractional": [["Ga", 0.0001, 0.5062, 0.5872], ["Ga", 0.1721, 0.8317, 0.5881], ["Ga", 0.003, 0.0057, 0.5882], ["Ga", 0.1646, 0.3341, 0.586], ["Ga", 0.3352, 0.6644, 0.5891], ["Ga", 0.3367, 0.1695, 0.5869], ["Ga", 0.4966, 0.4972, 0.5858], ["Ga", 0.6715, 0.8376, 0.5874], ["Ga", 0.5006, 0.0005, 0.5842], ["Ga", 0.668, 0.341, 0.5871], ["Ga", 0.8391, 0.6736, 0.5878], ["Ga", 0.8354, 0.1716, 0.5853], ["N", 0.1708, 0.6654, 0.5736], ["N", 0.3343, 0.0014, 0.5728], ["N", 0.1685, 0.1693, 0.574], ["N", 0.3317, 0.499, 0.5732], ["N", 0.5013, 0.8317, 0.5737], ["N", 0.5016, 0.3352, 0.5728], ["N", 0.6672, 0.6672, 0.5747], ["N", 0.8367, 0.0041, 0.5731], ["N", 0.6684, 0.1729, 0.5736], ["N", 0.834, 0.5059, 0.573], ["N", 0.0068, 0.8406, 0.5743], ["N", 0.0005, 0.3385, 0.5735], ["Ga", 0.1677, 0.6666, 0.5331], ["Ga", 0.3326, 0.9997, 0.5325], ["Ga", 0.1667, 0.1664, 0.5329], ["Ga", 0.333, 0.5004, 0.5326], ["Ga", 0.4997, 0.8319, 0.5329], ["Ga", 0.5004, 0.3334, 0.5324], ["Ga", 0.6673, 0.6668, 0.5332], ["Ga", 0.834, 0.0001, 0.5326], ["Ga", 0.667, 0.1681, 0.5325], ["Ga", 0.8335, 0.5011, 0.5327], ["Ga", 0.0015, 0.8347, 0.5333], ["Ga", 0.0003, 0.3348, 0.5326], ["N", 0.0, 0.5, 0.5192], ["N", 0.1667, 0.8333, 0.5192], ["N", 0.0, 0.0, 0.5192], ["N", 0.1667, 0.3333, 0.5192], ["N", 0.3333, 0.6667, 0.5192], ["N", 0.3333, 0.1667, 0.5192], ["N", 0.5, 0.5, 0.5192], ["N", 0.6667, 0.8333, 0.5192], ["N", 0.5, 0.0, 0.5192], ["N", 0.6667, 0.3333, 0.5192], ["N", 0.8333, 0.6667, 0.5192], ["N", 0.8333, 0.1667, 0.5192], ["Ga", 0.0, 0.5, 0.4782], ["Ga", 0.1667, 0.8333, 0.4782], ["Ga", 0.0, 0.0, 0.4782], ["Ga", 0.1667, 0.3333, 0.4782], ["Ga", 0.3333, 0.6667, 0.4782], ["Ga", 0.3333, 0.1667, 0.4782], ["Ga", 0.5, 0.5, 0.4782], ["Ga", 0.6667, 0.8333, 0.4782], ["Ga", 0.5, 0.0, 0.4782], ["Ga", 0.6667, 0.3333, 0.4782], ["Ga", 0.8333, 0.6667, 0.4782], ["Ga", 0.8333, 0.1667, 0.4782], ["N", 0.1667, 0.6667, 0.4648], ["N", 0.3333, 1.0, 0.4648], ["N", 0.1667, 0.1667, 0.4648], ["N", 0.3333, 0.5, 0.4648], ["N", 0.5, 0.8333, 0.4648], ["N", 0.5, 0.3333, 0.4648], ["N", 0.6667, 0.6667, 0.4648], ["N", 0.8333, 1.0, 0.4648], ["N", 0.6667, 0.1667, 0.4648], ["N", 0.8333, 0.5, 0.4648], ["N", 0.0, 0.8333, 0.4648], ["N", 1.0, 0.3333, 0.4648], ["Ga", 0.1667, 0.6667, 0.4239], ["Ga", 0.3333, 1.0, 0.4239], ["Ga", 0.1667, 0.1667, 0.4239], ["Ga", 0.3333, 0.5, 0.4239], ["Ga", 0.5, 0.8333, 0.4239], ["Ga", 0.5, 0.3333, 0.4239], ["Ga", 0.6667, 0.6667, 0.4239], ["Ga", 0.8333, 1.0, 0.4239], ["Ga", 0.6667, 0.1667, 0.4239], ["Ga", 0.8333, 0.5, 0.4239], ["Ga", 0.0, 0.8333, 0.4239], ["Ga", 1.0, 0.3333, 0.4239], ["N", 0.0, 0.5, 0.4105], ["N", 0.1667, 0.8333, 0.4105], ["N", 0.0, 0.0, 0.4105], ["N", 0.1667, 0.3333, 0.4105], ["N", 0.3333, 0.6667, 0.4105], ["N", 0.3333, 0.1667, 0.4105], ["N", 0.5, 0.5, 0.4105], ["N", 0.6667, 0.8333, 0.4105], ["N", 0.5, 0.0, 0.4105], ["N", 0.6667, 0.3333, 0.4105], ["N", 0.8333, 0.6667, 0.4105], ["N", 0.8333, 0.1667, 0.4105], ["Ga", 0.0, 0.5, 0.3696], ["Ga", 0.1667, 0.8333, 0.3696], ["Ga", 0.0, 0.0, 0.3696], ["Ga", 0.1667, 0.3333, 0.3696], ["Ga", 0.3333, 0.6667, 0.3696], ["Ga", 0.3333, 0.1667, 0.3696], ["Ga", 0.5, 0.5, 0.3696], ["Ga", 0.6667, 0.8333, 0.3696], ["Ga", 0.5, 0.0, 0.3696], ["Ga", 0.6667, 0.3333, 0.3696], ["Ga", 0.8333, 0.6667, 0.3696], ["Ga", 0.8333, 0.1667, 0.3696], ["N", 0.1667, 0.6667, 0.3562], ["N", 0.3333, 1.0, 0.3562], ["N", 0.1667, 0.1667, 0.3562], ["N", 0.3333, 0.5, 0.3562], ["N", 0.5, 0.8333, 0.3562], ["N", 0.5, 0.3333, 0.3562], ["N", 0.6667, 0.6667, 0.3562], ["N", 0.8333, 1.0, 0.3562], ["N", 0.6667, 0.1667, 0.3562], ["N", 0.8333, 0.5, 0.3562], ["N", 0.0, 0.8333, 0.3562], ["N", 1.0, 0.3333, 0.3562], ["H", 0.3333, 1.0, 0.3349], ["H", 0.1667, 0.1667, 0.3349], ["H", 0.3333, 0.5, 0.3349], ["H", 0.5, 0.8333, 0.3349], ["H", 0.6667, 0.6667, 0.3349], ["H", 0.6667, 0.1667, 0.3349], ["H", 0.8333, 0.5, 0.3349], ["H", 0.0, 0.8333, 0.3349], ["H", 1.0, 0.3333, 0.3349], ["Ga", 0.9958, 0.4926, 0.9982], ["Ga", 0.1683, 0.8325, 0.9994], ["Ga", 1.0, 0.998, 0.0009], ["Ga", 0.1649, 0.3264, 0.0003], ["Ga", 0.3276, 0.6608, 0.9987], ["Ga", 0.3324, 0.1612, 0.0007], ["Ga", 0.4966, 0.5002, 0.0017], ["Ga", 0.6681, 0.833, 0.9991], ["Ga", 0.5002, 0.9969, 0.9999], ["Ga", 0.663, 0.3326, 0.0031], ["Ga", 0.8335, 0.665, 0.9989], ["Ga", 0.8284, 0.166, 0.999], ["N", 0.1623, 0.662, 0.0123], ["N", 0.3348, 0.9964, 0.0137], ["N", 0.1668, 0.1624, 0.0141], ["N", 0.3285, 0.4975, 0.0137], ["N", 0.4977, 0.8276, 0.012], ["N", 0.4956, 0.3322, 0.0143], ["N", 0.666, 0.6664, 0.013], ["N", 0.8328, 0.0006, 0.0131], ["N", 0.6629, 0.1641, 0.0141], ["N", 0.834, 0.4993, 0.0133], ["N", 0.0019, 0.8319, 0.0132], ["N", 0.9982, 0.3291, 0.0132], ["Ga", 0.1658, 0.6658, 0.0536], ["Ga", 0.3335, 0.9993, 0.0544], ["Ga", 0.1667, 0.1662, 0.0546], ["Ga", 0.3323, 0.4999, 0.0544], ["Ga", 0.4996, 0.8321, 0.0536], ["Ga", 0.499, 0.333, 0.0549], ["Ga", 0.6672, 0.6672, 0.054], ["Ga", 0.8334, 0.0006, 0.054], ["Ga", 0.6664, 0.1658, 0.0546], ["Ga", 0.8347, 0.501, 0.0542], ["Ga", 0.0006, 0.8331, 0.054], ["Ga", 0.9996, 0.3329, 0.0539], ["N", 0.0, 0.5, 0.0677], ["N", 0.1667, 0.8333, 0.0677], ["N", 0.0, 0.0, 0.0677], ["N", 0.1667, 0.3333, 0.0677], ["N", 0.3333, 0.6667, 0.0677], ["N", 0.3333, 0.1667, 0.0677], ["N", 0.5, 0.5, 0.0677], ["N", 0.6667, 0.8333, 0.0677], ["N", 0.5, 0.0, 0.0677], ["N", 0.6667, 0.3333, 0.0677], ["N", 0.8333, 0.6667, 0.0677], ["N", 0.8333, 0.1667, 0.0677], ["Ga", 0.0, 0.5, 0.1086], ["Ga", 0.1667, 0.8333, 0.1086], ["Ga", 0.0, 0.0, 0.1086], ["Ga", 0.1667, 0.3333, 0.1086], ["Ga", 0.3333, 0.6667, 0.1086], ["Ga", 0.3333, 0.1667, 0.1086], ["Ga", 0.5, 0.5, 0.1086], ["Ga", 0.6667, 0.8333, 0.1086], ["Ga", 0.5, 0.0, 0.1086], ["Ga", 0.6667, 0.3333, 0.1086], ["Ga", 0.8333, 0.6667, 0.1086], ["Ga", 0.8333, 0.1667, 0.1086], ["N", 0.1667, 0.6667, 0.122], ["N", 0.3333, 1.0, 0.122], ["N", 0.1667, 0.1667, 0.122], ["N", 0.3333, 0.5, 0.122], ["N", 0.5, 0.8333, 0.122], ["N", 0.5, 0.3333, 0.122], ["N", 0.6667, 0.6667, 0.122], ["N", 0.8333, 1.0, 0.122], ["N", 0.6667, 0.1667, 0.122], ["N", 0.8333, 0.5, 0.122], ["N", 0.0, 0.8333, 0.122], ["N", 1.0, 0.3333, 0.122], ["Ga", 0.1667, 0.6667, 0.163], ["Ga", 0.3333, 1.0, 0.163], ["Ga", 0.1667, 0.1667, 0.163], ["Ga", 0.3333, 0.5, 0.163], ["Ga", 0.5, 0.8333, 0.163], ["Ga", 0.5, 0.3333, 0.163], ["Ga", 0.6667, 0.6667, 0.163], ["Ga", 0.8333, 1.0, 0.163], ["Ga", 0.6667, 0.1667, 0.163], ["Ga", 0.8333, 0.5, 0.163], ["Ga", 0.0, 0.8333, 0.163], ["Ga", 1.0, 0.3333, 0.163], ["N", 0.0, 0.5, 0.1764], ["N", 0.1667, 0.8333, 0.1764], ["N", 0.0, 0.0, 0.1764], ["N", 0.1667, 0.3333, 0.1764], ["N", 0.3333, 0.6667, 0.1764], ["N", 0.3333, 0.1667, 0.1764], ["N", 0.5, 0.5, 0.1764], ["N", 0.6667, 0.8333, 0.1764], ["N", 0.5, 0.0, 0.1764], ["N", 0.6667, 0.3333, 0.1764], ["N", 0.8333, 0.6667, 0.1764], ["N", 0.8333, 0.1667, 0.1764], ["Ga", 0.0, 0.5, 0.2173], ["Ga", 0.1667, 0.8333, 0.2173], ["Ga", 0.0, 0.0, 0.2173], ["Ga", 0.1667, 0.3333, 0.2173], ["Ga", 0.3333, 0.6667, 0.2173], ["Ga", 0.3333, 0.1667, 0.2173], ["Ga", 0.5, 0.5, 0.2173], ["Ga", 0.6667, 0.8333, 0.2173], ["Ga", 0.5, 0.0, 0.2173], ["Ga", 0.6667, 0.3333, 0.2173], ["Ga", 0.8333, 0.6667, 0.2173], ["Ga", 0.8333, 0.1667, 0.2173], ["N", 0.1667, 0.6667, 0.2307], ["N", 0.3333, 1.0, 0.2307], ["N", 0.1667, 0.1667, 0.2307], ["N", 0.3333, 0.5, 0.2307], ["N", 0.5, 0.8333, 0.2307], ["N", 0.5, 0.3333, 0.2307], ["N", 0.6667, 0.6667, 0.2307], ["N", 0.8333, 1.0, 0.2307], ["N", 0.6667, 0.1667, 0.2307], ["N", 0.8333, 0.5, 0.2307], ["N", 0.0, 0.8333, 0.2307], ["N", 1.0, 0.3333, 0.2307], ["H", 0.3333, 1.0, 0.252], ["H", 0.1667, 0.1667, 0.252], ["H", 0.3333, 0.5, 0.252], ["H", 0.5, 0.8333, 0.252], ["H", 0.6667, 0.6667, 0.252], ["H", 0.6667, 0.1667, 0.252], ["H", 0.8333, 0.5, 0.252], ["H", 0.0, 0.8333, 0.252], ["H", 1.0, 0.3333, 0.252], ["O", 0.1177, 0.8864, 0.8769], ["Ga", 0.9372, 0.8445, 0.8763], ["Ga", 0.4708, 0.4853, 0.882], ["Ga", 0.6687, 0.0144, 0.6379], ["Ga", 0.4904, 0.3344, 0.9489], ["O", 0.4447, 0.9397, 0.8083], ["O", 0.1614, 0.6986, 0.9092], ["Ga", 0.9154, 0.3758, 0.751], ["Ga", 0.5607, 0.4135, 0.6487], ["O", 0.8716, 0.7131, 0.6258], ["Ga", 0.2932, 0.4576, 0.6452], ["O", 0.7417, 0.302, 0.9085], ["O", 0.1931, 0.1162, 0.6928], ["N", 0.5878, 0.896, 0.7691], ["Ga", 0.2882, 0.6148, 0.8468], ["Ga", 0.3941, 0.6024, 0.702], ["Be", 0.9934, 0.2471, 0.7796], ["O", 0.0075, 0.9969, 0.9615], ["O", 0.5086, 0.9927, 0.9604], ["Be", 0.6563, 0.1523, 0.8337], ["Ga", 0.0004, 0.2991, 0.9462], ["N", 0.3527, 0.6438, 0.6294], ["Ga", 0.7433, 0.415, 0.8029], ["O", 0.0146, 0.8413, 0.6699], ["O", 0.6257, 0.6037, 0.6641], ["O", 0.1264, 0.2158, 0.855], ["O", 0.2069, 0.8344, 0.9609], ["O", 0.8586, 0.8684, 0.9093], ["Ga", 0.7958, 0.3498, 0.9452], ["Ga", 0.8669, 0.8578, 0.6455], ["O", 0.8318, 0.4312, 0.8391], ["Ga", 0.4223, 0.9155, 0.7692], ["Ga", 0.0231, 0.6977, 0.6481], ["Ga", 0.4522, 0.3947, 0.7699], ["O", 0.1819, 0.1423, 0.9066], ["Ga", 0.4616, 0.2584, 0.8305], ["Ga", 0.7936, 0.1817, 0.6993], ["O", 0.8547, 0.5264, 0.668], ["N", 0.6363, 0.4088, 0.769], ["O", 0.0883, 0.3836, 0.7617], ["N", 0.1637, 0.3068, 0.96], ["N", 0.5514, 0.3807, 0.8619], ["O", 0.9726, 0.968, 0.7322], ["O", 0.918, 0.4836, 0.7836], ["Ga", 0.1661, 0.6751, 0.7133], ["O", 0.7313, 0.0656, 0.8256], ["O", 0.7302, 0.0242, 0.7233], ["Ga", 0.3579, 0.0022, 0.9432], ["O", 0.9747, 0.5238, 0.6246], ["O", 0.5061, 0.9999, 0.6233], ["O", 0.5983, 0.7467, 0.8232], ["Ga", 0.5664, 0.7252, 0.7575], ["Ga", 0.263, 0.0588, 0.884], ["Ga", 0.2244, 0.3466, 0.8244], ["O", 0.3045, 0.4391, 0.9075], ["Be", 0.671, 0.678, 0.8086], ["O", 0.4595, 0.0693, 0.7497], ["O", 0.6511, 0.3468, 0.9645], ["Ga", 0.8473, 0.8348, 0.9462], ["O", 0.6107, 0.1364, 0.8657], ["Ga", 0.565, 0.2599, 0.8909], ["Be", 0.7259, 0.0407, 0.7549], ["N", 0.9889, 0.4728, 0.9572], ["Ga", 0.5719, 0.2527, 0.7409], ["O", 0.3647, 0.3156, 0.8054], ["Ga", 0.9879, 0.8137, 0.7341], ["O", 0.0017, 0.5294, 0.7252], ["O", 0.3387, 0.4791, 0.8548], ["O", 0.3451, 0.9541, 0.6733], ["O", 0.6028, 0.2336, 0.8147], ["O", 0.0959, 0.5403, 0.8586], ["O", 0.3046, 0.6494, 0.7279], ["Ga", 0.5401, 0.6933, 0.6438], ["O", 0.9055, 0.2591, 0.8587], ["Ga", 0.6012, 0.8988, 0.8094], ["O", 0.8315, 0.1722, 0.6247], ["N", 0.8111, 0.1827, 0.9591], ["O", 0.721, 0.5746, 0.8183], ["O", 0.6576, 0.0494, 0.6744], ["Ga", 0.1881, 0.946, 0.6881], ["O", 0.9597, 0.7347, 0.7696], ["N", 0.337, 0.1534, 0.9603], ["N", 0.8175, 0.6408, 0.721], ["O", 0.1529, 0.6629, 0.6747], ["Ga", 0.3569, 0.2961, 0.6974], ["O", 0.9836, 0.2508, 0.909], ["O", 0.5174, 0.3727, 0.913], ["O", 0.4691, 0.4814, 0.963], ["Ga", 0.7053, 0.8533, 0.8871], ["O", 0.6965, 0.7006, 0.7759], ["Ga", 0.7205, 0.6878, 0.6965], ["N", 0.4108, 0.0587, 0.9052], ["Ga", 0.3166, 0.4794, 0.9449], ["O", 0.4622, 0.4725, 0.6248], ["Ga", 0.1075, 0.7039, 0.8736], ["Ga", 0.1415, 0.6511, 0.9441], ["Ga", 0.6722, 0.0053, 0.9431], ["Be", 0.831, 0.4578, 0.6392], ["O", 0.6981, 0.863, 0.9601], ["Ga", 0.7446, 0.5245, 0.854], ["Ga", 0.7689, 0.5985, 0.7599], ["O", 0.2379, 0.5193, 0.8108], ["Ga", 0.1701, 0.1445, 0.9455], ["Ga", 0.2466, 0.5524, 0.7709], ["N", 0.2019, 0.829, 0.6269], ["O", 0.2959, 0.6253, 0.9595], ["Ga", 0.84, 0.4918, 0.7052], ["O", 0.9912, 0.029, 0.6278], ["N", 0.6889, 0.8547, 0.6276], ["O", 0.8582, 0.9426, 0.8589], ["N", 0.7541, 0.3067, 0.7215], ["Ga", 0.3508, 0.0176, 0.6376], ["O", 0.6832, 0.384, 0.6257], ["O", 0.3639, 0.1753, 0.6246], ["Ga", 0.6402, 0.8952, 0.6955], ["O", 0.5055, 0.3041, 0.6789], ["Ga", 0.304, 0.762, 0.6514], ["O", 0.8386, 0.683, 0.9614], ["O", 0.7928, 0.8703, 0.6819], ["N", 0.3205, 0.4363, 0.683], ["O", 0.8442, 0.1846, 0.7667], ["O", 0.5823, 0.709, 0.7182], ["O", 0.5958, 0.6686, 0.8877], ["Ga", 0.3017, 0.9018, 0.8326], ["Ga", 0.7902, 0.1812, 0.8892], ["N", 0.3394, 0.8026, 0.8615], ["O", 0.1559, 0.8379, 0.7204], ["Ga", 0.065, 0.6788, 0.7901], ["Ga", 0.1472, 0.2841, 0.8903], ["O", 0.4221, 0.304, 0.7345], ["O", 0.3313, 0.083, 0.8463], ["O", 0.894, 0.6603, 0.8734], ["O", 0.2397, 0.7243, 0.7731], ["Ga", 0.9872, 0.1856, 0.6448], ["Be", 0.9516, 0.415, 0.8507], ["Ga", 0.0069, 0.0748, 0.7022], ["N", 0.96, 0.1913, 0.6833], ["Ga", 0.4813, 0.9546, 0.8836], ["O", 0.1426, 0.325, 0.6256], ["O", 0.0396, 0.2138, 0.8072], ["N", 0.6592, 0.9857, 0.9028], ["Ga", 0.9251, 0.122, 0.8383], ["O", 0.4743, 0.7628, 0.6763], ["O", 0.1211, 0.7702, 0.8236], ["O", 0.4124, 0.5421, 0.7642]]}, "definitions": "The barrier for holes is the channel's valence edge less the insulator's, and that for electrons is the insulator's conduction edge less the channel's. By our own rule, the glass's valence edge passes over one filled level for every 20 anions, which in oxides usually puts it 0.2 to 0.7 eV under the highest, and with nitrogen can put it further. Its conduction edge passes over up to as many empty levels that are spread over fewer than ten atoms.", "run_times": ["r²SCAN and HSE06 on the channel's crystal (4 atoms): 11 s on 16 vCPUs (Intel Xeon).", "melt, quench and vibrations of the glass with PET-MAD, 6 runs (132 atoms): 1,112 to 2,345 s each on 4 vCPUs (AMD EPYC, Intel Xeon).", "r²SCAN relaxation of the glass in the DFT code, 6 runs (132 atoms): 238 to 666 s each on 16 vCPUs (AMD EPYC).", "levels of the glass in the DFT code, once with HSE06 and twice with dielectric-dependent PBE0, 6 runs (132 atoms): 430 to 1,389 s each on 16 vCPUs (AMD EPYC, Intel Xeon).", "melt and quench of the insulator on the channel with PET-MAD, 10 runs (313 atoms): 888 to 1,749 s each on 16 vCPUs (AMD EPYC, Intel Xeon).", "r²SCAN relaxation of the stack in the DFT code, 10 runs (403 atoms): 403 to 1,010 s each on 16 vCPUs (AMD EPYC, Intel Xeon)."]}